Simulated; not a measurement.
{"formula": "CuAuAl", "space_group": "I4mm", "property": "Bader charges", "method": {"name": "r²SCAN, with Bader's analysis of the density", "program": "our DFT code", "known_error": "In our tests on over 100 crystals, our DFT code's and VASP's mean charges of an element differed by 0.01 e in the median, and by about 0.3 e at most, in perchlorates, where our DFT code's match a calculation with all the electrons."}, "notes": ["A Bader charge is not an oxidation state: in a salt it's usually smaller, and in an alloy it also counts how the atoms share the space.", "Our own script averages the atoms' charges, and gives any maximum of the density on a bond between two like atoms of a non-metal or metalloid to those atoms.", "Electrons between the atoms, as in an electride, count as an atom's unless the density has a maximum there.", "The values leave out spin–orbit coupling."], "values": {"mean_charges_e": {"Cu": -0.33, "Au": -1.52, "Al": 1.85}, "mean_basin_volumes_Å3": {"Cu": 13.7, "Au": 22.7, "Al": 6.7}}, "structure": {"cell": {"a": 3.218, "c": 8.321}, "sites": [["Cu", "2a", 0, 0, 0], ["Au", "2a", 0, 0, 0.3228], ["Al", "2a", 0, 0, 0.6512]], "relaxed_in": "r²SCAN", "starting_structure": "a calculated one from the Alexandria database"}, "ground_state": {"method": "r²SCAN", "program": "our DFT code", "energy_above_hull_meV_per_atom": 13, "magnetic_order": "none"}, "run_times": {"this_property": ["Our DFT code, r²SCAN single point with Bader charges (3 atoms, 5,400 k-points): 21 s on 4 vCPUs (AMD EPYC)."]}}